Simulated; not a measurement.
{"material": "amorphous SiO₂/largely crystalline HfO₂ with an oxide layer of 50% Al and 50% Bi", "family": "dipole layers between amorphous silica and largely crystalline hafnia", "design": {"dopant": "Bi", "codopant": "Al", "share": 50}, "added_cations_1e14_per_cm2": {"Al": 3.63, "Bi": 3.63}, "method": "Learned potentials made this structure. NEP89 quenched the two films, and PET-MAD relaxed them, and then, with every mass set to 25 u, melted the middle of the stack at 5000 K, held it at 3200 K for 4.5 ps, cooled it to 1400 K in 9 ps and then to 100 K, and relaxed it. r²SCAN at 500 eV (PAW, Γ point, dipole correction) then relaxed it for up to 12 steps, towards 0.12 eV/Å. Atoms tagged 0 stayed where the potentials put them, and those tagged 2 moved as one body. The undoped stacks' and crystalline oxides' values were calculated beforehand in the DFT code, with the same PAW files. A threshold shift is the vacuum step of a blank, which is the same stack with a layer of HfO₂, less this stack's.", "check_against_measurements": "This method missed its check: for six elements, differences between mean shifts were 0.32 V off, where 0.25 was allowed and predicting no change gives 0.44. That supports a large change's direction, and not its size. The other quantities are unchecked. Measured with Al alone, in other stacks: +40 mV for each 10¹⁴/cm² (Suarez-Segovia et al., IEEE Electron Device Letters), and +0.12 V for 0.56 nm of its oxide (Zheng et al., IEEE Transactions on Electron Devices, 2022). No measured shift was compared for Bi.", "limits": "There is no silicon channel, gate metal or fixed charge, and the layer was put at the interface by hand. The potentials have no explicit long-range electrostatics. PET-MAD's energies favour large dipoles more than r²SCAN's do, so it probably exaggerates differences between layers. The slab's free faces can set its gap. The melt's height is fixed by an assumed volume for each oxide, which the added thickness mostly repeats.", "note": "This is one small glass. Its step scatters from glass to glass by 0.6 to 1.2 V, depending on the layer, so only the mean of many is a prediction. A state's shares are as the DFT code divides it among the atoms, and another division would give other shares.", "zero_of_the_shifts": "The blank only adds HfO₂ to HfO₂, which should shift nothing, yet its vacuum step lies 0.26 ± 0.05 V from that of the stack with no layer, for an unknown cause. So the zero of these shifts is unsure by about that much, and those from the blank were mostly more negative than the measured ones.", "threshold_shift_of_all_cells_V": {"mean": -0.333, "standard_error": 0.073, "cells": 126, "mean_from_the_stack_with_no_layer": -0.07}, "r2SCAN": {"vacuum_step_hafnia_less_silica_eV": -0.597, "slab_gap_eV": 3.561, "highest_filled_state_shares": {"O": 0.95, "Si": 0.0, "Hf": 0.05, "Bi": 0.0, "Al": 0.0}, "lowest_empty_state_shares": {"O": 0.47, "Si": 0.04, "Hf": 0.03, "Bi": 0.45, "Al": 0.01}, "threshold_shift_V": -0.401, "largest_force_left_eV_per_angstrom": 0.073, "dopants": {"Al": {"effective_coordination_number": 4.16, "oxygen_bond_angstrom": 1.785, "share_of_its_oxygens_on_Si": 0.14, "share_of_its_oxygens_on_Hf": 0.79}, "Bi": {"effective_coordination_number": 3.36, "oxygen_bond_angstrom": 2.166, "share_of_its_oxygens_on_Si": 0.36, "share_of_its_oxygens_on_Hf": 0.57}}, "Si_O_Si_bridges": 44, "oxygens_on_one_Si": 8, "O_O_bonds": 0}, "structure_from_the_learned_potentials": {"cell_angstrom": [10.5, 10.5, 29.0], "elements": "O O Si Si Si Si O Si O O O Si O O O O O O O O Si Si Si Si O O O O O O O Si O O O O O O Si O Si O O O Si Si Si Si O O Si Si Si O O O Si O O O O O O Si Si Si O O O O O O Hf O O O Hf O Hf O O Hf Hf O Hf O O O O Hf O Hf Hf O O O O O O O O O O O O O O O O Hf O O Hf Hf O Hf O O O O Hf Hf Hf O Hf Hf Hf Hf O O O O O O Hf O O O O Hf Hf O O Hf O O O O Bi O Bi Bi Al Al Bi O Al O Al O O O O O", "tags": "01000011111001110101001001000010001001101101101111101111101100010011000011211122222122212221112211222121211111121222211212121221121122211211212111111111111111111111", "positions_angstrom": [[1.488, 1.186, 6.88], [3.638, 1.509, 9.77], [5.208, 3.607, 6.224], [2.001, 6.512, 8.445], [0.108, 1.765, 7.574], [2.524, 10.424, 6.654], [0.244, 3.67, 10.988], [8.073, 0.919, 12.033], [3.46, 3.292, 11.687], [3.921, 0.639, 12.244], [7.025, 2.218, 12.012], [10.142, 4.735, 7.874], [2.964, 9.984, 8.173], [9.629, 8.795, 10.435], [4.706, 9.668, 10.209], [8.205, 0.319, 13.492], [0.076, 7.246, 5.08], [1.444, 8.761, 16.649], [6.92, 10.474, 6.092], [7.216, 7.871, 10.353], [5.449, 0.636, 6.426], [6.545, 5.991, 6.365], [4.174, 4.727, 11.456], [3.738, 6.014, 6.089], [5.057, 3.62, 7.84], [6.599, 3.782, 9.876], [7.717, 6.801, 5.61], [5.443, 2.107, 5.747], [2.614, 6.814, 5.256], [1.752, 9.341, 5.722], [2.326, 7.141, 9.889], [5.653, 4.68, 8.903], [9.348, 0.839, 7.065], [1.266, 7.563, 7.448], [8.967, 7.385, 12.693], [9.539, 5.99, 7.054], [3.376, 6.123, 7.674], [3.367, 8.5, 12.034], [9.546, 4.687, 10.62], [9.103, 8.836, 6.195], [4.505, 9.659, 11.834], [0.24, 1.694, 9.187], [10.342, 3.314, 7.094], [9.521, 1.478, 11.558], [6.892, 3.714, 11.461], [9.23, 7.217, 6.009], [3.179, 1.737, 11.3], [4.558, 8.713, 16.039], [4.488, 5.192, 9.934], [9.12, 4.389, 9.092], [0.258, 2.059, 10.765], [4.172, 0.146, 9.051], [2.481, 7.277, 11.49], [8.29, 4.549, 11.675], [10.057, 6.195, 10.635], [1.013, 7.65, 12.088], [10.006, 7.584, 11.448], [7.96, 9.428, 8.289], [1.598, 1.484, 11.462], [7.626, 10.461, 10.782], [6.523, 4.466, 5.798], [3.907, 4.44, 5.661], [3.986, 0.092, 5.906], [8.076, 9.164, 9.906], [1.427, 7.761, 5.832], [8.323, 10.082, 6.863], [5.652, 4.556, 12.176], [3.196, 5.889, 12.069], [5.176, 6.732, 5.898], [1.083, 5.178, 8.485], [6.45, 5.825, 8.016], [5.37, 0.556, 8.046], [9.198, 9.971, 18.32], [5.056, 4.917, 16.112], [7.476, 4.254, 22.097], [0.808, 0.723, 18.012], [6.08, 9.738, 18.627], [9.263, 6.215, 20.153], [7.477, 8.035, 23.476], [0.482, 6.788, 21.895], [3.977, 4.259, 22.107], [5.728, 5.37, 22.381], [3.975, 8.038, 23.482], [7.886, 8.545, 18.852], [5.727, 0.126, 22.389], [0.477, 4.258, 22.107], [9.227, 1.489, 23.869], [5.622, 0.323, 20.284], [2.226, 1.494, 23.876], [3.977, 2.79, 23.5], [5.727, 1.491, 23.867], [0.552, 7.02, 19.839], [7.335, 6.618, 19.524], [2.356, 2.822, 19.711], [2.227, 9.186, 23.913], [2.227, 3.938, 23.92], [4.859, 2.78, 18.724], [9.319, 5.29, 16.301], [9.223, 3.934, 23.918], [0.48, 9.512, 22.097], [3.969, 1.54, 21.914], [7.489, 0.542, 18.081], [2.225, 6.743, 23.86], [1.479, 1.132, 15.168], [7.475, 1.536, 21.911], [9.485, 0.493, 20.117], [0.263, 4.547, 13.947], [5.632, 5.488, 20.183], [3.704, 5.408, 18.189], [5.858, 4.27, 18.005], [5.857, 9.475, 16.584], [3.965, 6.788, 21.896], [9.413, 5.945, 14.438], [0.479, 8.036, 23.481], [5.729, 9.182, 23.908], [2.227, 0.132, 22.394], [7.477, 9.509, 22.09], [3.769, 7.932, 17.329], [7.104, 3.313, 16.808], [3.975, 9.513, 22.097], [2.192, 9.503, 18.428], [0.477, 2.789, 23.501], [3.992, 1.432, 19.791], [9.228, 6.739, 23.849], [0.559, 1.701, 19.863], [9.227, 5.37, 22.381], [2.226, 5.376, 22.385], [4.033, 6.772, 19.778], [5.565, 7.999, 19.637], [5.73, 3.936, 23.919], [3.959, 10.478, 18.333], [2.14, 0.313, 20.222], [5.725, 6.742, 23.847], [0.479, 1.541, 21.914], [7.477, 2.787, 23.497], [2.104, 5.556, 20.249], [9.307, 10.013, 16.31], [9.226, 9.179, 23.906], [7.677, 4.588, 18.958], [8.885, 3.854, 17.504], [9.228, 0.126, 22.39], [3.598, 9.556, 15.08], [7.475, 6.782, 21.893], [1.891, 4.341, 18.535], [10.474, 3.412, 18.876], [6.584, 6.369, 17.55], [0.213, 8.753, 18.99], [1.583, 3.354, 16.7], [2.079, 4.039, 14.691], [9.5, 2.22, 16.398], [7.824, 0.843, 15.679], [1.515, 9.638, 14.659], [3.89, 6.223, 16.549], [0.676, 1.754, 16.551], [6.738, 7.354, 12.363], [7.406, 6.185, 14.479], [6.328, 6.162, 15.805], [0.021, 7.36, 15.071], [1.011, 7.026, 16.445], [0.866, 6.155, 17.995], [4.985, 7.277, 15.331], [2.33, 5.974, 15.75], [2.489, 8.082, 19.786], [5.8, 9.249, 12.669]]}, "structure_after_r2SCAN": {"cell_angstrom": [10.5, 10.5, 29.0], "elements": "O O Si Si Si Si O Si O O O Si O O O O O O O O Si Si Si Si O O O O O O O Si O O O O O O Si O Si O O O Si Si Si Si O O Si Si Si O O O Si O O O O O O Si Si Si O O O O O O Hf O O O Hf O Hf O O Hf Hf O Hf O O O O Hf O Hf Hf O O O O O O O O O O O O O O O O Hf O O Hf Hf O Hf O O O O Hf Hf Hf O Hf Hf Hf Hf O O O O O O Hf O O O O Hf Hf O O Hf O O O O Bi O Bi Bi Al Al Bi O Al O Al O O O O O", "tags": "01000011111001110101001001000010001001101101101111101111101100010011000011211122222122212221112211222121211111121222211212121221121122211211212111111111111111111111", "positions_angstrom": [[1.488, 1.186, 6.88], [3.617, 1.512, 9.75], [5.208, 3.607, 6.224], [2.001, 6.512, 8.445], [0.108, 1.765, 7.574], [2.524, 10.424, 6.654], [0.249, 3.732, 10.984], [8.044, 0.981, 12.012], [3.436, 3.314, 11.648], [3.892, 0.668, 12.22], [6.973, 2.255, 11.999], [10.142, 4.735, 7.874], [2.964, 9.984, 8.173], [9.628, 8.862, 10.411], [4.698, 9.676, 10.211], [8.19, 0.43, 13.485], [0.076, 7.246, 5.08], [1.18, 9.207, 16.539], [6.92, 10.474, 6.092], [7.2, 7.926, 10.297], [5.449, 0.636, 6.426], [6.545, 5.991, 6.365], [4.149, 4.746, 11.444], [3.738, 6.014, 6.089], [5.057, 3.62, 7.84], [6.598, 3.799, 9.873], [7.717, 6.801, 5.61], [5.443, 2.107, 5.747], [2.614, 6.814, 5.256], [1.752, 9.341, 5.722], [2.308, 7.148, 9.887], [5.653, 4.68, 8.903], [9.348, 0.839, 7.065], [1.266, 7.563, 7.448], [8.85, 7.474, 12.596], [9.539, 5.99, 7.054], [3.376, 6.123, 7.674], [3.348, 8.512, 12.014], [9.528, 4.73, 10.622], [9.103, 8.836, 6.195], [4.469, 9.687, 11.833], [0.238, 1.726, 9.183], [10.342, 3.314, 7.094], [9.472, 1.574, 11.515], [6.87, 3.75, 11.46], [9.23, 7.217, 6.009], [3.152, 1.759, 11.274], [4.277, 9.165, 15.904], [4.485, 5.206, 9.925], [9.117, 4.401, 9.092], [0.241, 2.119, 10.754], [4.172, 0.146, 9.051], [2.44, 7.303, 11.49], [8.266, 4.583, 11.667], [10.008, 6.248, 10.595], [0.965, 7.674, 12.076], [9.962, 7.634, 11.414], [7.96, 9.428, 8.289], [1.569, 1.514, 11.449], [7.613, 10.516, 10.763], [6.523, 4.466, 5.798], [3.907, 4.44, 5.661], [3.986, 0.092, 5.906], [8.07, 9.213, 9.902], [1.427, 7.761, 5.832], [8.323, 10.082, 6.863], [5.623, 4.578, 12.172], [3.162, 5.907, 12.056], [5.176, 6.732, 5.898], [1.083, 5.178, 8.485], [6.45, 5.825, 8.016], [5.37, 0.556, 8.046], [8.901, 10.412, 18.25], [4.786, 5.366, 15.985], [7.185, 4.754, 21.985], [0.546, 1.188, 17.906], [5.772, 10.205, 18.506], [8.975, 6.682, 20.036], [7.186, 8.535, 23.364], [0.191, 7.288, 21.782], [3.686, 4.76, 21.994], [5.436, 5.871, 22.268], [3.684, 8.538, 23.37], [7.582, 8.999, 18.749], [5.436, 0.626, 22.276], [0.186, 4.759, 21.994], [8.936, 1.989, 23.757], [5.338, 0.807, 20.153], [1.935, 1.994, 23.764], [3.686, 3.29, 23.388], [5.436, 1.991, 23.754], [0.27, 7.481, 19.728], [7.047, 7.076, 19.428], [2.065, 3.292, 19.641], [1.936, 9.686, 23.801], [1.936, 4.438, 23.807], [4.515, 3.245, 18.584], [9.034, 5.687, 16.295], [8.932, 4.434, 23.806], [0.189, 10.013, 21.984], [3.678, 2.041, 21.801], [7.203, 0.991, 17.934], [1.934, 7.244, 23.748], [1.205, 1.571, 15.056], [7.184, 2.036, 21.799], [9.194, 0.976, 20.002], [0.062, 4.901, 13.918], [5.337, 5.964, 20.077], [3.436, 5.868, 18.076], [5.56, 4.716, 17.894], [5.559, 9.955, 16.452], [3.674, 7.289, 21.784], [9.212, 6.275, 14.43], [0.188, 8.536, 23.369], [5.438, 9.682, 23.796], [1.936, 0.632, 22.282], [7.186, 10.009, 21.978], [3.506, 8.39, 17.211], [6.794, 3.727, 16.716], [3.684, 10.013, 21.984], [1.904, 9.972, 18.324], [0.186, 3.289, 23.389], [3.694, 1.898, 19.681], [8.937, 7.239, 23.736], [0.28, 2.168, 19.757], [8.936, 5.87, 22.268], [1.935, 5.876, 22.273], [3.75, 7.245, 19.671], [5.272, 8.476, 19.531], [5.439, 4.436, 23.807], [3.666, 10.951, 18.215], [1.856, 0.779, 20.112], [5.434, 7.242, 23.735], [0.188, 2.041, 21.802], [7.186, 3.287, 23.385], [1.824, 6.024, 20.139], [9.066, 10.396, 16.242], [8.934, 9.679, 23.794], [7.367, 5.032, 18.863], [8.567, 4.229, 17.445], [8.937, 0.626, 22.277], [3.288, 9.958, 14.933], [7.184, 7.283, 21.78], [1.633, 4.795, 18.446], [10.208, 3.871, 18.763], [6.293, 6.822, 17.448], [-0.074, 9.21, 18.881], [1.362, 3.776, 16.611], [1.911, 4.448, 14.637], [9.229, 2.633, 16.292], [7.6, 1.194, 15.567], [1.188, 10.07, 14.558], [3.644, 6.684, 16.446], [0.416, 2.206, 16.443], [6.605, 7.384, 12.263], [7.18, 6.575, 14.406], [6.066, 6.608, 15.711], [-0.228, 7.742, 14.993], [0.788, 7.467, 16.357], [0.616, 6.61, 17.894], [4.736, 7.725, 15.226], [2.092, 6.411, 15.641], [2.2, 8.545, 19.665], [5.777, 9.298, 12.658]]}, "run_times": ["melt and quench of 2 cells with the learned potential PET-MAD, 64 runs (164 atoms): 3,528 to 5,524 s each on 4 vCPUs (AMD EPYC).", "r²SCAN relaxation, 128 runs (164 atoms): 132 to 892 s each on 16 vCPUs (AMD EPYC, Intel Xeon).", "HSE06 single point, 4 runs (164 atoms): 434 to 742 s each on 16 vCPUs (AMD EPYC, Intel Xeon)."]}